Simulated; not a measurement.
{"title": "Hf dissolved in TiN", "series": ["Guests in TiN, on the Ti site", "Hf in conducting nitrides, on a metal's site"], "method": "Plane-wave PAW DFT in our DFT code, in a neutral periodic cell of the ideal crystal, of fixed size, at 0 K, with no zero-point energy or spin–orbit coupling. The learned potential PET-OMat-S 1.0 proposed starting structures, and gives none of the values. r²SCAN relaxed them with quicker settings: a 2×2×2 k-mesh, a smearing of 0.2 eV, coarser grids, larger cores for a host's late metals, and plane waves that fade out around 390 eV. r²SCAN's energies are single points at those structures, on a 6×6×6 mesh (interpolated from a coarser one) with that cutoff at 510 eV and a search for lower electronic and magnetic states, and are extrapolated from a smearing of 0.1 eV to none. PBEsol, RPBE and optB86b-vdW gave single points on the coarse mesh, with spin only where r²SCAN has moments and with those structures stretched to each one's own lattice, and take r²SCAN's correction for the mesh.", "definitions": "A solution energy is that of putting one guest atom in the crystal, and is positive where that costs energy. The guest comes from hexagonal close-packed Hf. A removed host atom goes to a reservoir at either of two limits. Each is where the host meets that pure element (hexagonal close-packed Ti; N₂ gas) or, if that comes first, where the other element's vacancies cost nothing. Each method has its own limits, which are named as in r²SCAN. These are outer bounds, which ignore antisites, the host's other compounds and any that the guest would form. A relaxation volume is by how much the defect would swell a free crystal, from the cell's pressure. The strain energy is roughly what that swelling would take off the solution energy, and hasn't been taken off. A route's highest saddle includes the making of any vacancy, and so is its activation energy in equilibrium, along its easiest direction. Routes and sites that aren't listed aren't compared, and may be lower.", "known_errors": "These solution energies haven't been checked against measurements. In compounds, activation energies were on average 51% off the measured ones, and 9 of 10 were too high. That misses our mark for the values. In tests, a final mesh 1.6 times as dense moved 9 solution energies by 0.03 eV on average (0.9% of their size, and 0.06 eV at most). Cells of twice the size moved 15 solution energies by 0.05 eV on average (1.4% of their size, and 0.19 eV at most). VASP in our DFT code's place moved 9 solution energies by 0.01 eV on average (0.3% of their size, and 0.03 eV at most).", "host": {"name": "TiN", "structure": "rock salt", "space_group": "Fm-3m (225)", "r²SCAN lattice constants, Å": [4.232, 4.232, 4.232], "r²SCAN bulk modulus, GPa": 296, "supercell": "128 sites, at least 11.97 Å from their images", "formation energy, eV per atom": {"r²SCAN": -1.95, "PBEsol": -1.93, "RPBE": -1.52, "optB86b-vdW": -1.94}, "r²SCAN mean Bader charges, e": {"Ti": 1.83, "N": -1.83}, "r²SCAN chemical potentials, in eV from the pure elements'": {"Ti-rich (where N vacancies cost nothing)": {"Ti": -0.89, "N": -3.01}, "N-rich (where Ti vacancies cost nothing)": {"Ti": -3.11, "N": -0.8}}}, "sites": {"on the Ti site": {"solution energy, eV": {"against pure Ti": {"r²SCAN": 0.39, "PBEsol": 0.42, "RPBE": 0.35, "optB86b-vdW": 0.39}, "Ti-rich (where N vacancies cost nothing)": {"r²SCAN": -0.5, "PBEsol": -0.67, "RPBE": -0.64, "optB86b-vdW": -0.55}, "N-rich (where Ti vacancies cost nothing)": {"r²SCAN": -2.72, "PBEsol": -3.21, "RPBE": -2.4, "optB86b-vdW": -3.06}}, "agreement": "r²SCAN, PBEsol, RPBE and optB86b-vdW put its value against pure Ti from 0.35 to 0.42 eV, a spread of 18% of r²SCAN's value.", "in r²SCAN": {"guest's nearest atoms' distances, Å": {"N": [2.16, 2.16, 2.16, 2.16, 2.16, 2.16]}, "guest's Bader charge, e": 2.17, "guest's Bader volume, Å³": 10.0, "guest's moment, μB": 0.0, "relaxation volume, Å³": 5.0, "those distances in the perfect crystal, Å": {"N": [2.12, 2.12, 2.12, 2.12, 2.12, 2.12]}, "guest's distance from the site, Å": 0.0, "largest move of a host atom, Å": 0.04, "strain energy of the fixed cell, eV": 0.02, "atoms around the guest (x y z from it, Å)": "N 0.00 -2.16 0.00; N 0.00 2.16 0.00; N 0.00 0.00 2.16; N -2.16 0.00 0.00; N 2.16 0.00 0.00; N 0.00 0.00 -2.16; Ti 2.14 0.00 -2.14; Ti -2.14 2.14 0.00; Ti 2.14 -2.14 0.00; Ti 0.00 -2.14 2.14; Ti -2.14 0.00 2.14; Ti 0.00 2.14 -2.14; Ti 2.14 2.14 0.00; Ti 2.14 0.00 2.14; Ti -2.14 -2.14 0.00; Ti 0.00 2.14 2.14; Ti -2.14 0.00 -2.14; Ti 0.00 -2.14 -2.14"}}}, "compared": {"Ti-rich (where N vacancies cost nothing)": {"each route's highest saddle over the guest on its lowest site, eV": {"by Ti vacancies": {"r²SCAN": 6.78, "PBEsol": 7.17, "RPBE": 6.0, "optB86b-vdW": 7.02}}}, "N-rich (where Ti vacancies cost nothing)": {"each route's highest saddle over the guest on its lowest site, or in a pair with a vacancy where that lies lower, eV": {"by Ti vacancies": {"r²SCAN": 4.73, "PBEsol": 4.78, "RPBE": 4.39, "optB86b-vdW": 4.65}}, "such a pair's depth under the lowest site, with its vacancy paid for and with no clusters, eV": {"on Ti sites": {"r²SCAN": 0.16, "PBEsol": 0.15, "RPBE": 0.15, "optB86b-vdW": 0.15}}}}, "run_times": ["r²SCAN relaxation of the perfect supercell, in our DFT code (128 atoms): 56 s on 16 vCPUs (AMD EPYC).", "r²SCAN single points at the full cutoff, on the fine mesh with a search for lower electronic states, and on the coarse mesh, in our DFT code (128 atoms): 344 s on 32 vCPUs (AMD EPYC).", "single points in PBEsol, RPBE, optB86b-vdW, in our DFT code (128 atoms): 128 s on 8 vCPUs (AMD EPYC).", "relaxations of a reference crystal or molecule in each functional, in our DFT code, 8 runs (2 atoms): 6 to 22 s each on 8 vCPUs (AMD EPYC).", "a search for single sites' forms with the learned potential PET-OMat-S 1.0, which only proposes structures (128 atoms): 56 s on 4 vCPUs (Intel Xeon).", "r²SCAN relaxations of one site, in our DFT code (128 atoms): 85 s on 8 vCPUs (AMD EPYC).", "r²SCAN single points at the full cutoff, on the fine mesh with a search for lower electronic states, and on the coarse mesh, in our DFT code (128 atoms): 37 s on one H100.", "single points in PBEsol, RPBE, optB86b-vdW, in our DFT code (128 atoms): 12 s on one H100."]}